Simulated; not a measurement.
{"formula": "Ba2AlSnS5", "space_group": "Cmc2_1", "property": "Mössbauer parameters", "of": {"nucleus": "119Sn"}, "method": {"name": "r²SCAN+rVV10", "program": "dft", "known_error": "In our tests its isomer shifts missed 27 measured ones by 0.12 mm/s on average, and its splittings were typically a quarter off, and too large for tin(II)."}, "notes": ["The parameters are for atoms at rest. Velocities are for the γ ray of 23.87 keV. The splitting has the sign of eQVzz, for the excited level's tabulated quadrupole moment Q of −132 mb (Stone, IAEA, INDC(NDS)-0833, 2021).", "The hyperfine field rests on the calculated magnetic order, leaves out its orbital and dipolar parts, and isn't given as a value. At Sb in Pd₂MnSb it was 15% too large (Phys. Rev. C 13, OSTI 7362589).", "The isomer shift is against CaSnO₃ or SnO₂, from the density at the nucleus by a straight line that is fitted to the measured shifts of 27 sites. How well it ranks similar crystals hasn't been tested.", "Spin–orbit coupling is left out, which can move the gradients at and beside Sn. In our tests it moved some heavy elements' by next to nothing, and Bi's in Bi₂Se₃ by over half.", "The gradients are those of the magnetic state, whose order, uneven filling of the orbitals or slight distortion can give a site a gradient or an asymmetry that the structure's symmetry forbids."], "caution": "The crystal's structure or ground state is in some doubt; see the notes after the results.", "values": {"sites": {"Sn": {"isomer_shift_mm_per_s": 2.63, "quadrupole_splitting_mm_per_s": 0.62, "Vzz_1e21_V_per_m2": -7.31, "asymmetry": 0.35, "Vzz_axis": "towards a neighbouring S", "contact_hyperfine_field_T": null}}}, "structure": {"cell": {"a": 4.007, "b": 17.996, "c": 12.853}, "sites": [["Ba", "4a", 0, 0.1134, 0], ["Ba", "4a", 0, 0.1308, 0.363], ["Al", "4a", 0, 0.4434, 0.2538], ["Sn", "4a", 0, 0.2097, 0.6547], ["S", "4a", 0, 0.0376, 0.6622], ["S", "4a", 0, 0.289, 0.0177], ["S", "4a", 0, 0.3208, 0.3032], ["S", "4a", 0, 0.3478, 0.6791], ["S", "4a", 0, 0.4971, 0.9045]], "relaxed_in": "r²SCAN+rVV10", "starting_structure": "a calculated one from the Alexandria database"}, "ground_state": {"method": "r²SCAN+rVV10", "program": "dft", "energy_above_hull_meV_per_atom": 75, "magnetic_order": "antiferromagnetic", "kind_of_order_is_decided_in_this_method": false}, "notes_on_the_results": {"notes": ["At Sn the calculation gives a contact hyperfine field of size 437.3 T.", "By Löwdin's projections, Sn's valence shell holds 1.53 s and 1.79 p electrons, of which the p orbital along the axis of Vzz holds 0.62 electrons, and the two across it 0.59 each on average. These counts move charge from anions to cations, so they compare only between sites with like neighbours, and to about 0.03 electron. In our tests an imbalance of under 0.2 electron followed the gradient poorly. In a few test crystals an s electron was worth about +3.6 mm/s of shift, and a p electron −0.4.", "The remaining notes are on the crystal's structure and ground state.", "The magnetic order is undecided, since the lowest states are too close to rank with confidence. Only some starts reach its moments, and DFT often gives such a metal moments that the real one lacks, so this one's may not be real.", "The ground state's bands, in r²SCAN+rVV10, touch or overlap only slightly, and that functional can close a real gap."]}, "run_times": {"this_property": ["r²SCAN+rVV10 single point with electric field gradients, 2 runs (36 atoms, spin-polarised): 95 s (60 k-points) and 2.1 min (108 k-points) on 16 vCPUs (AMD EPYC).", "r²SCAN+rVV10 single point (36 atoms, 96 k-points, spin-polarised): 3.0 min on 16 vCPUs (AMD EPYC).", "Together these used 1.8 vCPU-hours."]}}